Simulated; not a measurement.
{"formula": "SrAgBi", "space_group": "Pnma", "property": "plasma frequency and Fermi velocity", "method": {"name": "r²SCAN+rVV10", "program": "The DFT code and BoltzTraP2 26.3.1", "known_error": "In our tests on 28 metals, its plasma frequencies missed the measured ones by 13% in the median and were mostly too high, most of all in the magnets Fe and FeSn, at 1.7 and 2.6 times the measured."}, "caution": "Some of these results are doubtful; see the notes after them.", "values": {"plasma_frequency_eV": null, "rms_fermi_velocity_1e5_m_per_s": null, "resistivity_times_mean_free_path_1e-16_ohm_m2": null}, "structure": {"cell": {"a": 8.206, "b": 4.921, "c": 8.519}, "sites": [["Sr", "4c", 0.0019, 0.25, 0.2141], ["Ag", "4c", 0.1866, 0.25, 0.5812], ["Bi", "4c", 0.279, 0.25, 0.9084]], "relaxed_in": "r²SCAN+rVV10", "starting_structure": "a calculated one from the Alexandria database"}, "ground_state": {"method": "r²SCAN+rVV10", "program": "dft", "energy_above_hull_meV_per_atom": 6, "magnetic_order": "none"}, "notes_on_the_results": {"notes": ["BoltzTraP2 interpolated the bands from 13728 irreducible k-points. The sums over the Fermi surface are at 300 K, without spin–orbit coupling. The plasma frequency is Drude's, unscreened. All electrons are taken to have one mean free path λ, which isn't calculated. Correlations that make electrons heavier are left out. The figures below failed a check, so they are only a guide, and aren't given as values.", "The plasma frequency is 0.27 eV along b, 0.23 along c and 0.12 along a, with a root mean square of 0.22. The root-mean-square velocity is 3.37 × 10⁵ m/s. On their own k-mesh, these sums have 0.005 states per eV and atom at the Fermi level.", "The resistivity times λ is 2600 × 10⁻¹⁶ Ω m² along b, 3200 along c and 11000 along a, with a harmonic mean of 3800. A product of over 999 isn't given as a value, since it is only rough, and the k-mesh's noise can make it far too low.", "With under 0.02 states per eV and atom at the Fermi level the sums are unsure, since the k-meshes may miss or misjudge such small pockets of carriers. The valence and conduction bands overlap by next to nothing, if at all, so the number of carriers depends strongly on the temperature.", "A plasma frequency under 0.2 eV may be mostly the k-mesh's noise.", "The remaining notes are on the crystal's structure and ground state.", "Started from a learned potential's guess instead, DFT relaxes the crystal into another form, with space group P6_3/mmc and 29.54 Å³ per atom, which is 6 meV per atom lower.", "The crystal lies 6 meV per atom above another structure of this formula, a measured one (COD 1509243) in space group P6_3/mmc.", "The ground state's bands, in r²SCAN+rVV10, touch or overlap only slightly, and that functional can close a real gap.", "Spin–orbit coupling takes the ground state's density of states at the Fermi level from 0.01 to 0.05 per eV per atom."]}, "run_times": {"this_property": ["r²SCAN+rVV10 single point with band energies, 29 runs (12 atoms, 72 k-points): from 6 s (bands at 52 k-points) to 2.2 min (bands at 1,007 k-points) on 16 vCPUs, summing to 27 min.", "BoltzTraP2, band interpolation and Boltzmann transport, 5 runs (12 atoms, 6 bands): from 3 s (52 irreducible k-points) to 21 s (1,840 irreducible k-points) on 4 vCPUs (AMD EPYC), summing to 35 s.", "BoltzTraP2, band interpolation and Boltzmann transport, 2 runs (12 atoms, 6 bands): 78 s (5,035 irreducible k-points) and 11 min (13,728 irreducible k-points) on 32 vCPUs.", "Together these used 14 vCPU-hours."]}}